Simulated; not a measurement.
{"formula": "BaAgPdF6", "space_group": "P1", "property": "band gap", "method": {"name": "HSE06, without phonons or spin–orbit coupling", "program": "dft", "known_error": "In our one test on a magnet of a 4d or 5d metal HSE06's gap was about 2 eV wider than the measured one, and in 44 magnetic insulators of 3d metals it missed by 0.7 eV on average."}, "notes": ["Whether the gap is direct is judged in the zone of the magnetic cell, which is twice as large as the crystal's primitive cell and folds its bands.", "Excitations within a partly filled d shell can absorb light far below this gap.", "The remaining notes are on the crystal's structure and ground state.", "r²SCAN can choose the wrong magnetic order, or give one to a crystal that really has none."], "values": {"band_gap_eV": 2.73, "gap_type": "indirect", "least_direct_gap_eV": 2.81, "sizes_of_the_largest_moments_within_atomic_spheres_μB": {"Pd": 0.61, "F": 0.12}}, "structure": {"cell": {"a": 4.39, "b": 5.641, "c": 5.853, "alpha": 62.23, "beta": 89.82, "gamma": 90.1}, "sites": [["Ag", "1a", 0, 0, 0], ["Ba", "1a", 0.4363, 0.3428, 0.3136], ["Pd", "1a", 0.7182, 0.6737, 0.6563], ["F", "1a", 0.4748, 0.8888, 0.2895], ["F", "1a", 0.4758, 0.7973, 0.8618], ["F", "1a", 0.4789, 0.3432, 0.7719], ["F", "1a", 0.9472, 0.0093, 0.5568], ["F", "1a", 0.9498, 0.5609, 0.4343], ["F", "1a", 0.9467, 0.4179, 0.0245]], "relaxed_in": "r²SCAN", "starting_structure": "a calculated one from the Alexandria database"}, "ground_state": {"method": "r²SCAN", "program": "dft", "energy_above_hull_meV_per_atom": 20, "band_gap_eV": 1.09, "magnetic_order": "antiferromagnetic"}, "run_times": {"this_property": ["HSE06 single point with band energies (18 atoms, 24 k-points, bands at 4 k-points, spin-polarised): 47 s on 16 vCPUs (AMD EPYC)."]}}